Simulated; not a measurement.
{"formula": "SeO2", "space_group": "P4_2/mbc", "property": "refractive index and optical absorption", "method": {"name": "r²SCAN+rVV10 by independent particles, moved to HSE06's gap, without excitons, local fields, phonons or spin–orbit coupling", "program": "dft", "known_error": "In our tests on 54 crystals with direct gaps over 1.2 eV, it missed the refractive index measured below the gap by 3% on average, while Abbe numbers were about a quarter too high, and absorption near the edge was often only half the measured."}, "notes": ["Local fields would lower the index and the absorption most for light polarised perpendicular to its chains.", "The remaining notes are on the crystal's structure and ground state.", "The gap in r²SCAN+rVV10 is typically 20 to 30% too narrow, by our tests."], "structure": {"cell": {"a": 8.283, "c": 5.065}, "sites": [["Se", "8h", 0.1352, 0.207, 0], ["O", "8g", 0.3622, 0.8622, 0.25], ["O", "8h", 0.0586, 0.8278, 0]], "relaxed_in": "r²SCAN+rVV10", "starting_structure": "a calculated one from the Materials Project"}, "values": {"refractive_index_at_long_wavelengths": 1.98, "electronic_permittivity": 3.93, "refractive_index_at_589_nm": 2.03, "refractive_index_at_589_nm_by_polarisation": {"across c": 2.0, "along c": 2.1}, "birefringence_at_long_wavelengths": 0.093, "birefringence_at_589_nm": 0.104, "abbe_number": 30, "onset_of_direct_absorption_at_1_per_μm_eV": 5.34, "onset_above_band_gap_eV": 0.28, "onset_of_direct_absorption_at_10_per_μm_eV": 5.49, "direct_absorption_at_589_nm_per_μm": 0, "efficiency_of_an_ideal_solar_cell_0.5_μm_thick_by_direct_absorption_percent": 0.0}, "measured": ["Measured: refractive index 1.76 (at 589 nm).", "Measured: refractive index 1.76 (at 589 nm, in the basal plane).", "Measured: size of the birefringence 0.03 (at 589 nm)."], "ground_state": {"method": "r²SCAN+rVV10", "program": "dft", "energy_above_hull_meV_per_atom": 0, "magnetic_order": "none"}, "notes_on_the_results": {"notes": ["Every transition is moved up by 1.07 eV, which makes the least direct gap 5.34 eV, as in HSE06. The band gap in HSE06 is 5.07 eV, and without phonons nothing is absorbed between the two.", "The transition across r²SCAN+rVV10's least direct gap, at Z, is allowed: its Kane energy 2|p|²/m is 1.4 eV, as a mean over polarisations (0.00 across c and 4.1 along c). Several states lie at each end, and the Kane energy is summed over those at one end.", "Some polarisation reaches 1 per μm at 5.34 eV, and at 5.44 eV all of them do, a spread of 0.10 eV. By axis, it is first reached at 5.44 eV across c and 5.34 eV along c.", "Up to 12 eV, the mean ε₂, smoothed, has a peak of 6.9 at 6.7 eV.", "The onsets share the error of HSE06's gap. In our tests on crystals other than halides to which it gave 4 to 6 eV, HSE06 missed 14 measured band gaps by 0.4 eV on average, nearly always too narrow, and 28 edges of absorption by as much, either way.", "The remaining notes are on the crystal's structure and ground state.", "The crystal's relaxation began in space group Pbam with 24 atoms in the primitive cell, and ended within 0.03 Å of the higher symmetry of space group P4_2/mbc."]}, "run_times": {"this_property": ["HSE06 single point with band energies (24 atoms, 16 k-points, bands at 1 k-point): 48 s on 16 vCPUs (AMD EPYC).", "r²SCAN+rVV10 single point with independent-particle optics, 2 runs (24 atoms, 54 k-points): 64 s (1 k-point for the optics, 43 empty bands) and 29 min (74 empty bands) on 4 vCPUs (Intel Xeon).", "Together these used 2.2 vCPU-hours."]}}